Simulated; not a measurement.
{"formula": "BaRh2InGa", "space_group": "P4/nmm", "property": "electric field gradients and quadrupole couplings", "method": {"name": "r²SCAN", "program": "dft", "known_error": "In our tests on 74 crystals, 83 quadrupole couplings of various elements lay typically 10% from the measured ones, and within 25% four times in five, though small ones can be far off."}, "notes": ["The gradients are for atoms at rest. Vzz is the tensor's principal value of largest size. A coupling is the size of eQVzz/h, for the isotope's tabulated quadrupole moment Q (Stone, IAEA, INDC(NDS)-0833, 2021). A site's number counts its element's sites in the structure's order.", "Spin–orbit coupling is left out, which can move the gradients at and beside In. In our tests it moved some heavy elements' by next to nothing, and Bi's in Bi₂Se₃ by over half."], "caution": "Some of these results are doubtful; see the notes after them.", "structure": {"origin_choice": 2, "cell": {"a": 4.477, "c": 10.755}, "sites": [["Ba", "2c", 0.25, 0.25, 0.2312], ["Rh", "2a", 0.75, 0.25, 0], ["Rh", "2c", 0.25, 0.25, 0.6459], ["In", "2b", 0.75, 0.25, 0.5], ["Ga", "2c", 0.25, 0.25, 0.8921]], "relaxed_in": "r²SCAN", "starting_structure": "a calculated one from the Open Quantum Materials Database"}, "values": {"sites": {"Ba": {"Vzz_1e21_V_per_m2": -0.06, "asymmetry": 0.0, "isotope": "137Ba", "quadrupole_coupling_size_MHz": 0.358, "highest_NQR_line_MHz": 0.179}, "Rh1": {"Vzz_1e21_V_per_m2": 6.49, "asymmetry": 0.0}, "Rh2": {"Vzz_1e21_V_per_m2": -5.32, "asymmetry": 0.0}, "In": {"Vzz_1e21_V_per_m2": -0.52, "asymmetry": 0.0, "isotope": "115In", "quadrupole_coupling_size_MHz": 9.67, "highest_NQR_line_MHz": 1.61}, "Ga": {"Vzz_1e21_V_per_m2": -2.89, "asymmetry": 0.0, "Vzz_axis": "along c (towards a neighbouring Rh)", "isotope": "69Ga", "quadrupole_coupling_size_MHz": 11.9, "highest_NQR_line_MHz": 5.97}}}, "ground_state": {"method": "r²SCAN", "program": "dft", "energy_above_hull_meV_per_atom": 43, "magnetic_order": "none"}, "notes_on_the_results": {"notes": ["By Löwdin's projections, Ga's p orbital along the axis of Vzz holds 0.77 electrons, and the two across it 0.66 each on average. These counts move charge from anions to cations, so they compare only between sites with like neighbours, and to about 0.03 electron. In our tests an imbalance of under 0.2 electron followed the gradient poorly.", "At Ba, Rh1, Rh2 and In, a coarser mesh of k-points may change the gradient by up to a quarter, or by 0.04 × 10²¹ V/m² where it is small."]}, "run_times": {"this_property": ["r²SCAN single point with electric field gradients (10 atoms, 1,960 k-points): 22 s on 16 vCPUs (AMD EPYC).", "r²SCAN single point with electric field gradients (10 atoms, 800 k-points): 30 s on 4 vCPUs (AMD EPYC).", "r²SCAN single point (10 atoms, 384 k-points): 33 s on 4 vCPUs (AMD EPYC).", "Together these used 10 vCPU-minutes."]}}